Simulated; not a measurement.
{"formula": "LiMnAs2O7", "space_group": "P1", "property": "altermagnetism and spin splitting", "method": {"name": "r²SCAN+U (U = 1.7 eV on Mn)", "program": "dft", "known_error": "Its classing of a given order agreed with a second analysis for all 137 antiferromagnets in our tests, so it is as sure as the calculated order and structure."}, "notes": ["These values belong to the calculated collinear order, which may well not be the real one, and another order would have others.", "The remaining notes are on the crystal's structure and ground state.", "In our tests on oxides, the gap in r²SCAN with a U missed measured ones by 0.5 eV on average, and was about as often too wide as too narrow.", "r²SCAN+U can choose the wrong magnetic order, or give one to a crystal that really has none."], "values": {"is_altermagnet": false, "largest_spin_moment_within_a_sphere_μB": 3.33}, "structure": {"cell": {"a": 4.731, "b": 5.205, "c": 5.475, "alpha": 103.83, "beta": 95.24, "gamma": 99.9}, "sites": [["Li", "1a", 0, 0, 0], ["Mn", "1a", 0.0242, 0.3341, 0.5841], ["As", "1a", 0.4382, 0.8825, 0.4538], ["As", "1a", 0.625, 0.436, 0.0152], ["O", "1a", 0.2094, 0.0641, 0.3595], ["O", "1a", 0.3069, 0.6413, 0.5863], ["O", "1a", 0.3055, 0.2428, 0.8767], ["O", "1a", 0.548, 0.7498, 0.1644], ["O", "1a", 0.7524, 0.0463, 0.6428], ["O", "1a", 0.8036, 0.307, 0.2157], ["O", "1a", 0.8525, 0.5695, 0.832]], "relaxed_in": "r²SCAN+U (U = 1.7 eV on Mn)", "starting_structure": "a calculated one from the Alexandria database"}, "ground_state": {"method": "r²SCAN+U", "program": "dft", "energy_above_hull_meV_per_atom": 14, "magnetic_order": "antiferromagnetic"}, "notes_on_the_results": {"notes": ["In the calculated order, spins are parallel out to 5.20 Å, and opposed in all of the Mn–Mn pairs at 5.47 Å and in none at 6.40 Å. The real crystal's pattern can be another.", "It isn't an altermagnet, since a translation takes one spin's atoms to the other's, which makes the two spins' bands the same at every k-point. None of the orders that were searched is one."]}}